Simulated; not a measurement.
{"property": "capture of carriers at a defect's level", "host": "β-Ga₂O₃", "formula": "Ga2O3", "space_group": "C2/m", "defect": "Mg on a site of Ga", "symbol": "Mg_Ga", "level": "(0/-1)", "lies_on": "site 2 of Ga's 2 kinds (6 O at a mean 2.00 Å in the crystal)", "series": ["Capture at the levels of Mg_Ga in β-Ga₂O₃", "Capture at the (0/-1) level of Mg_Ga in β-Ga₂O₃, alone and with a neighbouring defect", "Capture at the (0/-1) level of defects on a site of Ga in β-Ga₂O₃", "Capture at the (0/-1) level of Mg on a cation's site, in several hosts"], "method": "Every value is calculated by DFT, and not measured, in our plane-wave PAW DFT code. Each is under its method's name: the screened hybrid HSE06; DD-r²SCAN, which is r²SCAN with a share of 1/ε∞ = 0.265 of unscreened exact exchange; the middle-range hybrid HISS; or plain r²SCAN, whose gap is too narrow. The cell has 170 sites, on r²SCAN's lattice, with one mean-value k-point and smooth cutoffs centred on 510 eV (HSE06 and HISS) and 540 eV (DD-r²SCAN and r²SCAN). Each charge's start came from a search of many sites, shapes and spins in r²SCAN and HSE06, on an earlier build. HSE06 relaxed those starts. To find two states that a downhill path joins, one charge's structure is then given the other charge and relaxed. Each method relaxed both states at those spins, and followed each along the line through the minima, with closed shells kept unpolarised. Lower electronic states were searched for at both minima's structures, and not at the other points. The points take a looser SCF tolerance than the default, which moved a test's energy by under 0.2 meV. Where the carrier leaves its orbital on the defect, the difference of the two curves is extended as a straight line. Levels have Kumagai and Oba's correction (Phys. Rev. B 89, 195205), and count from that method's own band edges. The ions beyond the cell are added, as a second vibration that a point charge displaces, to the relaxation energies, Huang–Rhys factors, light, barriers and cross-sections. Cross-sections follow Alkauskas, Yan and Van de Walle (Phys. Rev. B 90, 075202), on each method's anharmonic curves. All take HSE06's electron–phonon coupling with the bands within 26 meV of the edge, uncorrected for the cell's charge, and a point charge's Sommerfeld factor at HSE06's harmonic mean mass. That analysis is by our own code. There is no spin–orbit coupling, dispersion term, vibrational entropy or narrowing of the gap by vibrations.", "lab_check": {"result": "This kind missed most of the marks that were set before it was compared with measurements. Only its levels passed. The figures are HSE06's, mostly for Si, Ge and GaN, and no gate oxide or silicon nitride was checked.", "levels": "Passed in HSE06 and DD-r²SCAN, and missed in the other two. 55 of 57 were found, and missed by 0.13 eV on average (10% of the gap), and by up to 0.67. DD-r²SCAN's missed by 0.13, HISS's by 0.18 and r²SCAN's by 0.28. Differences within a host missed by 0.14 eV, which is 90% of their mean size, though those over 0.2 eV had the right sign in 93% of pairs. The only three in oxides (Ga₂O₃ and ZnO) were all about 0.4 eV too shallow (34 to 71% of their depth). HSE06's gaps of GaN and AlN are 8% too narrow, and the other hybrids' 5 to 16% too wide. Oxides' gaps may be further off.", "relaxation_energies": "Missed. 20 were too large by 0.17 eV on average (53% of the measured mean), as an offset and not a factor, and the other hybrids' were larger still. In GaN about 0.07 eV of that comes from how the measured ones are defined. Changes within a host were good to 28%, and those over 0.1 eV had the right sign in 96% of pairs. Ten phonon energies were 37% too low, largely as they leave out the ions beyond the cell.", "light": "Missed. All 16 energies were too low, by 0.45 eV on average (17%; DD-r²SCAN's missed by 12% and HISS's by 11%) and by up to 1.3 in ZnO, though changes over 0.2 eV within a host all had the right sign. Ten widths in GaN were within 11% on average, but their order was unreliable.", "cross_sections": "Missed badly. 30 of 44 got a value. The 16 that release under three times their relaxation energy were off by a median factor of 10, and by up to 10⁵. The other 14 were off by a median factor of about 6,000, and by up to 10¹⁰ or more, nearly all too low, as were all 7 at attractive centres.", "barriers": "Missed. The cross-sections' own had a value for only 11, which missed by 0.02 eV on average, or as much as their size. Of the 16 classical barriers on the curves, 8 were under 0.1 eV, and the rest were 0.12 to 2.3 eV. So a high barrier or a small cross-section here doesn't show that the real capture is slow."}, "known_error": "A random sample, of 69 levels of 25 defects, was repeated in HSE06 in a cell about twice as large, at one k-point. In gaps over 2 eV the levels moved by 0.3% of the gap on average, the relaxation energies by 1.5% of their mean and the barriers by 5% of theirs. In narrower gaps those were 1.3%, 7% and 27%, the last mostly in a few cases. Cross-sections typically moved under twofold, but at worst by over 10⁵ (in Ge). By the later, fuller set of those repeats, about one in nine distances between the minima, and one in seven Huang–Rhys factors, moved by 10% or more. Searching 26 crossings in all coordinates changed their barriers by about 20% of their mean, and lowered 5 by over 0.1 eV. In a small cell, VASP's HSE06 repeated 172 sums of the two relaxation energies to 0.3% of their mean in the wider gaps, and to 0.5% in the narrower. In one more it ended in another electronic state, and was 55% higher. A barrier that rests on an extended curve is rough. Searching 61 defects again, with three times the random moves, found a lower state at 7 of their 183 stable charges (4%).", "definitions": "Q is the mass-weighted distance along the straight line from the higher charge's minimum (x = 0) to the lower's (x = 1). A charge's relaxation energy is its energy at the other's structure above its own minimum. Its phonon energy is from the cell's curvature along Q about that minimum, and its Huang–Rhys factor counts the phonons in its relaxation. A barrier on the curves is the least classical energy at which the two states meet, with the carrier at its band's edge. Tunnelling or a crossing off the line can make a real activation energy far lower, and a repulsive centre's field adds to it. Marcus's is (released − λ)²/4λ, for the mean relaxation energy λ, where the two are within twofold. A capture is inverted if it releases more than the final charge's relaxation energy. Light's energies are vertical ones, between the level and that band's edge. They're given where they lie in the gap and both charges keep the carrier on the defect, and don't show that it glows. A width is at half height, for a Gaussian. It takes one vibration along the line for all those in the cell, and so is narrower than they would give wherever soft and stiff ones both take part. A cross-section is for direct capture by many phonons alone, into one final structure, and is the coefficient over √(3kT/m), with the density-of-states mass. It leaves out capture through excited or hydrogen-like states, other vibrations, Auger capture and light, so a real one can be far larger. The carrier is taken to be in its band, though many oxides trap holes by themselves. A host's atom between the sites, with an empty site beside it, has sometimes just swung aside by about 1 Å, with its bonds whole. A small v is a vacancy.", "notes_with_values_in_HSE06_unless_they_name_another_method": ["In this host HSE06 traps a hole with no defect, about 0.24 eV from its band's edge. So a defect binds one only by as much as its level is deeper than that.", "Some of these results are doubtful; see the notes after them."], "band_gap_eV": {"HSE06": 4.21, "DD-r²SCAN": 5.54, "HISS": 5.39, "r²SCAN": 3.02}, "level_above_valence_band_eV": {"HSE06": 0.79, "DD-r²SCAN": 1.6, "HISS": 1.43, "r²SCAN": 0.23}, "distance_between_the_minima_u½Å": {"HSE06": 2.67, "DD-r²SCAN": 2.79, "HISS": 2.86, "r²SCAN": 0.88}, "longest_move_of_an_atom_Å": {"HSE06": 0.21, "DD-r²SCAN": 0.22, "HISS": 0.22, "r²SCAN": 0.05}, "part_of_each_relaxation_energy_from_ions_beyond_the_cell_eV": 0.3, "states": [{"charge": 0, "net_spin_μB": 1, "structure_in_HSE06": "One Mg lies on a 6-fold site of Ga, with 6 O at 1.98 to 2.15 Å.", "relaxation_is_a_rough_one_from_an_extended_curve_in": "HSE06 and r²SCAN", "relaxation_energy_eV": {"HSE06": 1.08, "DD-r²SCAN": 1.2, "HISS": 1.37, "r²SCAN": 0.39}, "phonon_energy_meV": {"HSE06": 30, "DD-r²SCAN": 32, "HISS": 33, "r²SCAN": 30}, "Huang_Rhys_factor": {"HSE06": 29.0, "DD-r²SCAN": 32.0, "HISS": 36.0, "r²SCAN": 6.9}}, {"charge": -1, "net_spin_μB": 0, "structure_in_HSE06": "One Mg lies on a 6-fold site of Ga, with 6 O at 2.00 to 2.15 Å.", "relaxation_energy_eV": {"HSE06": 1.34, "DD-r²SCAN": 1.48, "HISS": 1.54, "r²SCAN": 0.45}, "phonon_energy_meV": {"HSE06": 37, "DD-r²SCAN": 38, "HISS": 38, "r²SCAN": 40}, "Huang_Rhys_factor": {"HSE06": 32.0, "DD-r²SCAN": 35.0, "HISS": 36.0, "r²SCAN": 7.5}}], "electron_capture": {"reaction": "Mg_Ga(0) + e⁻ → Mg_Ga(-1)", "centre": "neutral", "energy_released_eV": {"HSE06": 3.41, "DD-r²SCAN": 3.95, "HISS": 3.96, "r²SCAN": 2.79}, "barrier_rests_on_an_extended_curve_in": "r²SCAN", "Marcus's_barrier_eV": {"HSE06": 1.0, "DD-r²SCAN": 1.27, "HISS": 1.08, "r²SCAN": "over 2.5"}, "emitted_light_eV": {"HSE06": 2.07, "DD-r²SCAN": 2.47, "HISS": 2.42, "r²SCAN": 2.34}, "its_width_at_0_K_eV": {"HSE06": 0.58, "DD-r²SCAN": 0.6, "HISS": 0.6, "r²SCAN": 0.42}, "absorbed_light_that_frees_the_carrier_eV": {"DD-r²SCAN": 5.14, "HISS": 5.33}, "doubts_on_the_cross_section": "The coupling along the line is very weak, as it is where symmetry forbids it, so other vibrations, or a band just past the edge, may carry the capture.", "direct_multiphonon_cross_section_at_300_K_cm²": {"HSE06": "under 1e-24", "DD-r²SCAN": "under 1e-24", "HISS": "under 1e-24", "r²SCAN": "under 1e-24"}, "in_HSE06": {"coupling_eV_per_u½Å": 0.0013, "coupling_taken_at": "Mg_Ga(0)", "Sommerfeld_factor_at_300_K": 1.0}}, "hole_capture": {"reaction": "Mg_Ga(-1) + h⁺ → Mg_Ga(0)", "centre": "attractive", "energy_released_eV": {"HSE06": 0.79, "DD-r²SCAN": 1.6, "HISS": 1.43, "r²SCAN": 0.23}, "barrier_rests_on_an_extended_curve_in": "HSE06, DD-r²SCAN, HISS and r²SCAN", "barrier_on_the_curves_eV": {"HSE06": 0.02, "DD-r²SCAN": 0.02, "HISS": 0.0, "r²SCAN": 0.02}, "Marcus's_barrier_eV": {"HSE06": 0.04, "DD-r²SCAN": 0.01, "HISS": 0.0, "r²SCAN": 0.02}, "emitted_light_eV": {"DD-r²SCAN": 0.4, "HISS": 0.06}, "absorbed_light_that_frees_the_carrier_eV": {"HSE06": 2.14, "DD-r²SCAN": 3.07, "HISS": 2.97, "r²SCAN": 0.68}, "doubts_on_the_cross_section": "A value over 1.1e-14 cm² passes what s-wave scattering allows at 300 K, so it only shows that the capture is very fast.", "direct_multiphonon_cross_section_at_300_K_cm²": {"HSE06": 1.1e-12, "DD-r²SCAN": 1.5e-12, "HISS": 2.6e-12, "r²SCAN": 2.2e-13}, "its_range_among_the_hybrids_in_decades": 0.4, "in_HSE06": {"coupling_eV_per_u½Å": 0.051, "coupling_taken_at": "Mg_Ga(0)", "Sommerfeld_factor_at_300_K": 28.0, "coefficient_at_300_K_cm³_per_s": 6.4e-06, "cross_section_cm²": {"150 K": 2.1e-12, "450 K": 6.9e-13}, "its_activation_energy_near_300_K_eV": -0.03}}, "agreement_between_methods": {"the_level_lies": {"in the gap's lower half": "HSE06, DD-r²SCAN, HISS and r²SCAN"}, "the_lower_barrier_on_the_curves_is": {"the hole's": "HSE06, DD-r²SCAN, HISS and r²SCAN"}, "the_electron's_capture_is": {"inverted": "HSE06, DD-r²SCAN, HISS and r²SCAN"}, "the_hole's_capture_is": {"not inverted": "HSE06 and r²SCAN", "inverted": "DD-r²SCAN and HISS"}, "range_of_λ_among_the_hybrids_as_percent_of_its_mean": 18}, "atoms_in_HSE06": {"orbital_that_takes_the_carrier": "By Löwdin's projections at x = 0.5 and one k-point, which can make like atoms differ, it has 67% on O6 (mostly p) and 6% on O1 (mostly p), and 3% on the half of the atoms that is furthest from the defect.", "bonds_and_near_distances_that_change_most_Å_from_0_to_-1": ["O6–Ga1 2.092 → 1.893", "Ga1–O8 1.981 → 2.119", "O6–Mg1 2.146 → 2.027", "Ga2–O6 1.918 → 1.800", "O4–Mg1 2.059 → 2.149", "O7–Ga3 2.119 → 2.047"], "columns": "atom | place at x = 0, in Å from the defect's middle | move to x = 1, in Å | moments at x = 0 and 1, in μB | Bader charges likewise", "nearest_atoms": ["Mg1 | 0.00 0.00 0.00 | 0.02 -0.08 -0.08 | 0.01 0.00 | 1.75 1.75", "O1 | -1.93 -0.10 -0.46 | -0.03 0.02 0.03 | 0.03 0.00 | -1.38 -1.39", "O2 | 0.40 1.52 -1.26 | 0.01 0.00 -0.01 | 0.00 0.00 | -1.40 -1.40", "O3 | 1.95 -0.10 0.64 | 0.01 0.02 0.03 | 0.01 0.00 | -1.40 -1.39", "O4 | -0.14 1.53 1.37 | 0.00 -0.01 -0.02 | 0.00 0.00 | -1.40 -1.39", "O5 | -0.15 -1.67 1.33 | 0.01 0.00 0.03 | 0.00 0.00 | -1.39 -1.39", "O6 | 0.31 -1.65 -1.33 | 0.10 -0.01 0.06 | 0.82 0.00 | -0.82 -1.40", "Ga1 | -0.02 -3.19 0.04 | 0.03 0.10 -0.13 | 0.01 0.00 | 2.05 2.05", "Ga2 | -0.16 -1.60 -3.19 | 0.06 -0.01 0.20 | 0.01 0.00 | 1.98 1.97", "O7 | 1.90 -3.12 0.58 | 0.02 -0.03 0.03 | 0.01 0.00 | -1.35 -1.35", "O8 | -0.15 -4.67 1.36 | 0.00 0.01 -0.03 | 0.00 0.00 | -1.35 -1.35", "Ga3 | 1.76 -4.65 2.04 | -0.01 0.02 -0.03 | 0.00 0.00 | 2.05 2.05"]}, "curves_in_HSE06": {"columns": "x | Q in u½Å | the cell's energy in eV above its own minimum, of Mg_Ga(0) | of Mg_Ga(-1). Brackets mark a point that the curve leaves out, as one charge's electrons are changing their state there or before it, and a dash one that wasn't obtained.", "points": ["-1.80 | -4.81 | 2.604 | 6.840", "-1.32 | -3.53 | 1.399 | 4.908", "-0.86 | -2.31 | 0.599 | 3.306", "-0.43 | -1.14 | 0.147 | 2.031", "0.00 | 0.00 | 0.000 | 1.045", "0.25 | 0.67 | 0.049 | 0.605", "0.50 | 1.33 | 0.184 | 0.277", "0.75 | 2.00 | (0.360) | 0.072", "1.00 | 2.67 | (0.498) | 0.000", "1.35 | 3.61 | (0.724) | 0.154", "1.69 | 4.51 | (1.192) | 0.618", "2.02 | 5.39 | – | 1.419", "2.35 | 6.29 | – | 2.621"]}, "host_crystal": {"primitive_cell_Å": ["0.0000 3.0398 0.0000", "-1.3888 0.0000 5.6410", "6.1283 -1.5199 0.0022"], "supercell_matrix": [[-2, -2, -1], [-4, 1, 0], [1, -1, -2]], "nearest_image_Å": 12.6, "means_over_directions_in_r²SCAN": {"optical_permittivity": 3.78, "static_permittivity": 11.0, "mean_longitudinal_optical_phonon_meV": 80}, "masses_of_one_band_and_valley_in_HSE06": {"electron": {"density_of_states": 0.27, "harmonic_mean": 0.27}, "hole": {"density_of_states": 3.7, "harmonic_mean": 3.6}}}, "notes_on_the_results": {"notes_with_values_in_HSE06_unless_they_name_another_method": ["In HSE06 and DD-r²SCAN the carrier changes its orbital on the defect between the minima. The curves keep to one orbital, so barriers beyond that change are less sure."]}, "run_times": ["HSE06 relaxation and search for lower electronic states in our DFT code, 3 runs (170 atoms): 22 to 29 s each on one H200.", "HSE06 in our DFT code: both charges' relaxations, the points of both curves, and the searches for lower electronic states (170 atoms): 268 s on one H200.", "HSE06 relaxation of the perfect supercell, and band edges in the primitive cell, in our DFT code (170 atoms): 19 s on one H200.", "HSE06 electron–phonon couplings with the band edges in our DFT code (170 atoms): 151 s on one H200.", "DD-r²SCAN in our DFT code: both charges' relaxations, the points of both curves, and the searches for lower electronic states (170 atoms): 268 s on one H100.", "DD-r²SCAN relaxation of the perfect supercell, and band edges in the primitive cell, in our DFT code (170 atoms): 17 s on one H200.", "HISS in our DFT code: both charges' relaxations, the points of both curves, and the searches for lower electronic states (170 atoms): 272 s on one H200.", "HISS relaxation of the perfect supercell, and band edges in the primitive cell, in our DFT code (170 atoms): 51 s on one H200.", "r²SCAN in our DFT code: both charges' relaxations, the points of both curves, and the searches for lower electronic states (170 atoms): 478 s on 32 vCPUs (AMD EPYC).", "r²SCAN relaxation of the perfect supercell, and band edges in the primitive cell, in our DFT code (170 atoms): 20 s on 32 vCPUs (AMD EPYC)."]}